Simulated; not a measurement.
{"formula": "SrNiAs", "space_group": "P-6m2", "property": "relaxed structure and formation energy", "method": {"name": "r²SCAN", "program": "dft", "known_error": "On compounds other than oxides and halides in our tests, it missed measured formation enthalpies by 0.06 eV per atom and volumes by 1.6% on average. Its competing phases and elements may have used any of our builds. Put on one zero, their energies agreed within 0.13 meV per atom in nine of ten, but about one magnetic run in fifty ended in another state."}, "notes": ["A learned potential took the relaxation's first steps, and DFT finished it. No distortion of lower symmetry was looked for, except any that an order of spins or orbitals brings, so the crystal may be unstable against one.", "The hull is built from a list of measured and predicted phases of these elements, in the same method. Most of those were relaxed by a learned potential and then loosely by DFT, which in a few left the potential's cell as it was.", "In our tests the cohesive energies of 22 transition metals missed by 0.4 eV per atom on average, and a compound carries its elements' errors in proportion.", "The states at the Fermi level are averaged over about 0.1 eV."], "structure": {"cell": {"a": 4.056, "c": 4.535}, "sites": [["Sr", "1a", 0, 0, 0], ["Ni", "1d", "1/3", "2/3", 0.5], ["As", "1f", "2/3", "1/3", 0.5]], "relaxed_in": "r²SCAN", "before_relaxation": {"source": "a calculated one from the Alexandria database", "space_group": "P-6m2", "cell": {"a": 4.096, "c": 4.542}, "sites": [["Sr", "1a", 0, 0, 0], ["Ni", "1d", "1/3", "2/3", 0.5], ["As", "1f", "2/3", "1/3", 0.5]]}}, "values": {"formation_energy_eV_per_atom": -0.875, "energy_above_hull_meV_per_atom": 11, "cohesive_energy_eV_per_atom": 3.98, "band_gap_eV": 0.0, "states_at_fermi_level_per_eV_per_atom": 0.62, "unenhanced_sommerfeld_coefficient_mJ_per_K2_per_mol_of_atoms": 1.45, "density_g_per_cm3": 5.69, "volume_Å3_per_atom": 21.54, "magnetic_order": "none", "dimensions_of_bonding": 3, "is_polar": false, "nearest_neighbours_Å": {"Ni–As": 2.34, "Sr–Ni": 3.26}, "neighbours": {"Sr": "6 Ni at 3.26 Å and 6 As at 3.26 Å [SrAs₆ trigonal prism]", "Ni": "3 As at 2.34 Å and 6 Sr at 3.26 Å [NiAs₃ trigonal plane]", "As": "3 Ni at 2.34 Å and 6 Sr at 3.26 Å [AsNi₃Sr₆ tricapped trigonal prism]"}, "lowest_mixture_of_other_formulas": [{"formula": "Sr4As3", "space_group": "Pbam", "share_of_atoms": 0.518, "formation_energy_eV_per_atom": -1.353, "structure_is_from": "the Materials Project"}, {"formula": "SrNi5As3", "space_group": "Cmcm", "share_of_atoms": 0.333, "formation_energy_eV_per_atom": -0.551, "structure_is_from": "the Materials Project"}, {"formula": "Ni", "share_of_atoms": 0.148}], "energy_above_that_mixture_meV_per_atom": 11}, "notes_on_the_results": {"notes": ["Through its 6 As, Sr shares faces with 2 Sr, edges with 6 Sr and 6 Ni, and corners with 12 Sr (Sr–As–Sr 138°) and 6 Ni. Through its 3 As, Ni shares edges with 6 Sr, and corners with 6 Sr and 6 Ni (Ni–As–Ni 120°).", "The formation energy is relative to fcc Sr (ferromagnetic in r²SCAN, unlike the real metal; the moments lower that metal by about 8 meV per Sr atom), ferromagnetic fcc Ni and black As (not its usual form).", "Another structure of this formula, one built by analogy with a form of SrPdAs, in space group P6_3/mmc, is level with the crystal, and has nearly the same volume.", "Weak moments appear on a coarse mesh of k-points, but not on the finest."]}, "run_times": {"relaxation_and_ground_state": ["The learned potential PET-OMat, first guess at the structure, which DFT may not use (3 atoms): 9 s on 4 vCPUs (Intel Xeon).", "r²SCAN single point, 11 runs: from 6 s (3 atoms, 648 k-points, light settings) to 24 s (6 atoms, 400 k-points, spin-polarised, light settings) on 4 vCPUs (AMD EPYC), summing to 2.4 min.", "r²SCAN single point, 2 runs (6 atoms, 2,048 k-points, spin-polarised): 16 to 18 s each on 16 vCPUs (AMD EPYC).", "r²SCAN relaxation, 2 runs (3 atoms, 648 k-points, spin-polarised, 5 steps): 14 to 16 s each on 4 vCPUs (AMD EPYC).", "r²SCAN relaxation, 5 runs: from 17 s (6 atoms, 2,048 k-points, 4 steps) to 28 s (3 atoms, 3,840 k-points, spin-polarised, 5 steps) on 16 vCPUs (AMD EPYC), summing to 1.8 min.", "r²SCAN single point with band energies (3 atoms, 900 k-points, bands at 258 k-points): 11 s on 4 vCPUs (AMD EPYC).", "Together these used 50 vCPU-minutes."]}}